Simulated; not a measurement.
{"formula": "TiNbSi2Sb2", "space_group": "P4mm", "property": "Mössbauer parameters", "of": {"nucleus": "121Sb"}, "method": {"name": "r²SCAN", "program": "dft", "known_error": "In our tests its isomer shifts missed 16 measured ones by 0.5 mm/s on average, and its quadrupole couplings missed 83 measured ones of various elements, three of them Sb's, by 10% in the median."}, "notes": ["The parameters are for atoms at rest. Velocities are for the γ ray of 37.13 keV. The coupling is eQVzz, for the ground level's tabulated quadrupole moment Q of −543 mb (Stone, IAEA, INDC(NDS)-0833, 2021). A site's number counts its element's sites in the structure's order.", "The isomer shift is against InSb, from the density at the nucleus by a straight line that is fitted to the measured shifts of 16 sites. In our tests that line put InSb itself at +0.47 mm/s, and not at zero. How well it ranks similar crystals hasn't been tested.", "Spin–orbit coupling is left out, which can move the gradients at and beside Sb. In our tests it moved some heavy elements' by next to nothing, and Bi's in Bi₂Se₃ by over half."], "values": {"sites": {"Sb1": {"isomer_shift_mm_per_s": 0.5, "quadrupole_coupling_mm_per_s": -1.55, "Vzz_1e21_V_per_m2": 3.54, "asymmetry": 0, "Vzz_axis": "along c (towards a neighbouring Ti)"}, "Sb2": {"isomer_shift_mm_per_s": 0.02, "quadrupole_coupling_mm_per_s": -6.9, "Vzz_1e21_V_per_m2": 15.7, "asymmetry": 0, "Vzz_axis": "along c"}}, "mean_isomer_shift_mm_per_s": 0.26}, "structure": {"cell": {"a": 3.633, "c": 8.222}, "sites": [["Ti", "1a", 0, 0, 0], ["Nb", "1b", 0.5, 0.5, 0.4792], ["Si", "2c", 0.5, 0, 0.2375], ["Sb", "1a", 0, 0, 0.6299], ["Sb", "1b", 0.5, 0.5, 0.8619]], "relaxed_in": "r²SCAN", "starting_structure": "a calculated one from the Open Quantum Materials Database"}, "ground_state": {"method": "r²SCAN", "program": "dft", "energy_above_hull_meV_per_atom": 24, "magnetic_order": "none"}, "notes_on_the_results": {"notes": ["By Löwdin's projections, Sb1's valence shell holds 1.55 s and 3.33 p electrons, of which the p orbital along the axis of Vzz holds 1.12 electrons, and the two across it 1.11 each on average; Sb2's valence shell holds 1.63 s and 3.45 p electrons, of which the p orbital along the axis of Vzz holds 1.07 electrons, and the two across it 1.19 each on average. These counts move charge from anions to cations, so they compare only between sites with like neighbours, and to about 0.03 electron. In our tests an imbalance of under 0.2 electron followed the gradient poorly. In a few test crystals an s electron was worth about −19 mm/s of shift, and a p electron +1."]}, "run_times": {"this_property": ["r²SCAN single point with electric field gradients (6 atoms, 3,584 k-points): 14 s on 16 vCPUs (AMD EPYC).", "r²SCAN single point with electric field gradients (6 atoms, 1,690 k-points): 27 s on 4 vCPUs (AMD EPYC).", "r²SCAN single point (6 atoms, 784 k-points): 21 s on 4 vCPUs (AMD EPYC).", "Together these used 6.9 vCPU-minutes."]}}